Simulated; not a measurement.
{"material": "amorphous Sc₂Si₂O₇ on monolayer MoS₂", "family": "amorphous insulators on monolayer channels", "design": {"channel": "MoS2", "host": "Si", "guest": "Sc", "share": 0.5, "nitrogen": 0}, "what": "one cell of amorphous Sc₂Si₂O₇", "formula": "Sc20O70Si20", "method": "Quenched from the melt with the learned potential PET-MAD, which also gave the vibrations, and relaxed with its cell in r²SCAN (our DFT code). The gap with vibrations is from one snapshot, so its difference from the gap at rest is noisy. A gap is at Γ. It passes over one filled level for every 20 anions, and up to as many empty ones that are spread over fewer than ten atoms. The optical permittivity is from r²SCAN in VASP.", "check_against_measurements": {"summary": "This method failed its check, against 20 barriers for holes by photoemission on MoS₂ and WS₂ of one or more layers. A change of insulator was 1.31 eV off (root mean square), where 0.5 was allowed and predicting no change gives 1.28. The values were 1.0 eV off, and the worst, one each of TiO₂ and ZnO, 2.5 eV. Three changes of channel on silica were 0.95 eV off, against 0.57. Six conduction edges by internal photoemission were from 0.4 eV too low to 1.4 eV too high. These figures are from before hydrogen was tethered to the anions in the melt. The channel's gap, which the barrier for electrons subtracts, is unchecked, as are the density, the permittivity and the bonds.", "properties": {}}, "caveats": ["By our own rule, a cell is partly crystallised if its cations' strongest Bragg peak is over half a perfect crystal's. Glassy ones have 0.15 to 0.4 of it, and some lie between.", "The hybrid's gaps of these glasses can miss those of real films by about 2 eV either way. Silica's is 9.9 eV against a measured 8.9 (Afanas'ev and Stesmans, 2000)."], "quench_ps": 13.8, "partly_crystallised": false, "density_g_cm3": 2.748, "optical_permittivity_zz": 2.86, "gap_ev": {"r2scan": 4.926, "hse06": 5.86, "dielectric_dependent_pbe0": 7.636, "dielectric_dependent_pbe0_with_vibrations": 7.304}, "cations": {"Sc": {"anions_around": 5.45, "median_bond_angstrom": 2.088}, "Si": {"anions_around": 4.05, "median_bond_angstrom": 1.631}}, "largest_force_left_ev_angstrom": 0.04, "structure_from_learned_potential": {"lattice_angstrom": [[11.589, 0.0, 0.0], [0.0, 11.589, 0.0], [0.0, 0.0, 11.589]], "sites_fractional": [["Si", 0.9175, 0.7219, 0.4724], ["O", 0.8069, 0.6861, 0.5534], ["O", 0.5525, 0.7021, 0.7796], ["Si", 0.5438, 0.7335, 0.9178], ["Sc", 0.1439, 0.5105, 0.8569], ["Si", 0.9323, 0.6663, 0.9062], ["O", 0.2274, 0.2157, 0.134], ["Sc", 0.6473, 0.8946, 0.3876], ["Sc", 0.508, 0.4889, 0.0952], ["O", 0.9116, 0.6447, 0.3293], ["Sc", 0.4107, 0.4644, 0.5439], ["O", 0.3456, 0.2664, 0.9705], ["O", 0.5547, 0.0235, 0.4854], ["Sc", 0.9719, 0.3982, 0.0337], ["Sc", 0.7752, 0.348, 0.2218], ["Sc", 0.4234, 0.3541, 0.8279], ["O", 0.7859, 0.3606, 0.3915], ["O", 0.1151, 0.0487, 0.4381], ["Sc", 0.4126, 0.0902, 0.4106], ["O", 0.5357, 0.6238, 0.9996], ["O", 0.7269, 0.1724, 0.8755], ["O", 0.0057, 0.6222, 0.5336], ["O", 0.1509, 0.3976, 0.0012], ["Si", 0.6394, 0.1774, 0.7654], ["O", 0.1936, 0.6872, 0.8232], ["O", 0.5003, 0.1829, 0.7989], ["Sc", 0.0215, 0.2906, 0.6977], ["O", 0.6614, 0.0691, 0.6801], ["O", 0.1841, 0.8262, 0.2536], ["O", 0.2071, 0.1183, 0.7976], ["O", 0.2026, 0.8525, 0.9848], ["O", 0.9966, 0.4369, 0.4078], ["O", 0.2688, 0.4841, 0.4365], ["O", 0.7078, 0.5249, 0.6599], ["Si", 0.6023, 0.1022, 0.1926], ["Si", 0.9922, 0.5223, 0.2944], ["O", 0.0029, 0.2326, 0.0974], ["O", 0.6445, 0.8547, 0.5781], ["O", 0.0778, 0.0377, 0.1868], ["O", 0.6402, 0.4067, 0.1487], ["Sc", 0.286, 0.5341, 0.2791], ["O", 0.353, 0.7107, 0.3292], ["O", 0.4729, 0.5483, 0.2749], ["O", 0.8375, 0.9177, 0.0273], ["Si", 0.2605, 0.3361, 0.0578], ["Si", 0.0966, 0.1761, 0.1816], ["O", 0.8057, 0.8144, 0.3774], ["O", 0.5628, 0.1187, 0.0544], ["Si", 0.3191, 0.8381, 0.2695], ["O", 0.3651, 0.0039, 0.9613], ["Sc", 0.6539, 0.274, 0.0162], ["O", 0.1487, 0.2459, 0.549], ["O", 0.4079, 0.7845, 0.9171], ["Sc", 0.0048, 0.9248, 0.0642], ["O", 0.3328, 0.4269, 0.1373], ["O", 0.9487, 0.2145, 0.4707], ["Si", 0.6156, 0.4196, 0.6494], ["O", 0.5632, 0.3921, 0.5253], ["O", 0.3395, 0.1076, 0.5953], ["O", 0.4718, 0.1345, 0.244], ["O", 0.4988, 0.4764, 0.7154], ["O", 0.5081, 0.6273, 0.4963], ["O", 0.3038, 0.5942, 0.6304], ["Sc", 0.3707, 0.0658, 0.7652], ["O", 0.316, 0.4917, 0.8626], ["O", 0.9348, 0.6425, 0.7723], ["O", 0.8983, 0.3786, 0.602], ["O", 0.1182, 0.5581, 0.2559], ["O", 0.5726, 0.7607, 0.3269], ["Sc", 0.0727, 0.9176, 0.3377], ["Si", 0.578, 0.9732, 0.6171], ["Si", 0.8991, 0.3467, 0.4645], ["Si", 0.088, 0.0502, 0.8115], ["O", 0.8197, 0.3176, 0.0272], ["O", 0.0293, 0.0483, 0.9418], ["Sc", 0.376, 0.6249, 0.7759], ["Si", 0.7571, 0.8055, 0.0296], ["O", 0.6652, 0.3045, 0.7108], ["Sc", 0.6333, 0.6857, 0.6154], ["O", 0.0985, 0.2339, 0.3099], ["Sc", 0.8826, 0.552, 0.6447], ["O", 0.5385, 0.3814, 0.9511], ["O", 0.1007, 0.4532, 0.6994], ["O", 0.4705, 0.9455, 0.6994], ["Sc", 0.3929, 0.1302, 0.0753], ["Si", 0.1365, 0.805, 0.8677], ["O", 0.3565, 0.9431, 0.3494], ["Sc", 0.1577, 0.54, 0.5592], ["O", 0.3758, 0.8538, 0.1378], ["O", 0.6446, 0.9828, 0.2448], ["O", 0.0117, 0.7833, 0.9327], ["O", 0.7583, 0.7454, 0.1592], ["O", 0.9759, 0.324, 0.8596], ["O", 0.8065, 0.6974, 0.9525], ["O", 0.3324, 0.3336, 0.6531], ["Si", 0.0811, 0.1796, 0.4387], ["O", 0.918, 0.4607, 0.1942], ["O", 0.7063, 0.1943, 0.1951], ["O", 0.9607, 0.8368, 0.2112], ["Si", 0.3414, 0.8733, 0.0043], ["Si", 0.294, 0.2355, 0.5619], ["Sc", 0.9015, 0.1838, 0.9233], ["O", 0.3465, 0.2509, 0.4344], ["O", 0.0041, 0.8274, 0.463], ["O", 0.0011, 0.5607, 0.9653], ["Si", 0.4874, 0.6599, 0.3592], ["O", 0.6309, 0.8286, 0.9728], ["O", 0.9858, 0.1232, 0.7467], ["O", 0.1183, 0.9121, 0.7798], ["Si", 0.8536, 0.7637, 0.2575]]}, "structure_after_r2scan": {"lattice_angstrom": [[11.792, 0.111, -0.08], [0.111, 11.679, -0.016], [-0.08, -0.016, 11.325]], "sites_fractional": [["Si", 0.9164, 0.7218, 0.4784], ["O", 0.8074, 0.6888, 0.5608], ["O", 0.5499, 0.7015, 0.7757], ["Si", 0.543, 0.7321, 0.9167], ["Sc", 0.1458, 0.5141, 0.8602], ["Si", 0.942, 0.6652, 0.913], ["O", 0.2279, 0.2107, 0.1326], ["Sc", 0.6476, 0.8919, 0.3849], ["Sc", 0.5049, 0.4876, 0.096], ["O", 0.9139, 0.6446, 0.3297], ["Sc", 0.4096, 0.4677, 0.5413], ["O", 0.3438, 0.2644, 0.9669], ["O", 0.551, 0.0182, 0.4812], ["Sc", 0.972, 0.3954, 0.0325], ["Sc", 0.7755, 0.3513, 0.2225], ["Sc", 0.4213, 0.3551, 0.8265], ["O", 0.791, 0.3708, 0.3954], ["O", 0.1056, 0.0479, 0.4449], ["Sc", 0.4094, 0.0891, 0.4092], ["O", 0.5321, 0.6217, 0.9969], ["O", 0.7267, 0.1737, 0.8748], ["O", 0.0024, 0.6207, 0.5399], ["O", 0.1495, 0.3921, 0.9982], ["Si", 0.6376, 0.1787, 0.7633], ["O", 0.1957, 0.6878, 0.8246], ["O", 0.5016, 0.1841, 0.7973], ["Sc", 0.0257, 0.2922, 0.6984], ["O", 0.6599, 0.07, 0.677], ["O", 0.1792, 0.8226, 0.2509], ["O", 0.2072, 0.1052, 0.8003], ["O", 0.2073, 0.8604, 0.9775], ["O", 0.0024, 0.4385, 0.4108], ["O", 0.2673, 0.4846, 0.4336], ["O", 0.7047, 0.5252, 0.6607], ["Si", 0.6066, 0.1034, 0.1935], ["Si", 0.993, 0.5225, 0.2941], ["O", 0.0069, 0.2285, 0.0896], ["O", 0.6445, 0.8546, 0.579], ["O", 0.0783, 0.0354, 0.1868], ["O", 0.6414, 0.4124, 0.1496], ["Sc", 0.2818, 0.5371, 0.2747], ["O", 0.3509, 0.7166, 0.3331], ["O", 0.4657, 0.5524, 0.2734], ["O", 0.8361, 0.9159, 0.0229], ["Si", 0.2588, 0.3317, 0.0571], ["Si", 0.0989, 0.1716, 0.1781], ["O", 0.8039, 0.8099, 0.3806], ["O", 0.5656, 0.1237, 0.0529], ["Si", 0.3113, 0.8399, 0.2697], ["O", 0.3727, 0.0038, 0.9618], ["Sc", 0.6554, 0.2756, 0.0172], ["O", 0.1528, 0.2468, 0.5482], ["O", 0.4097, 0.7858, 0.9155], ["Sc", 0.0002, 0.9248, 0.0643], ["O", 0.3294, 0.4223, 0.1381], ["O", 0.9525, 0.2219, 0.4758], ["Si", 0.6138, 0.422, 0.6484], ["O", 0.5613, 0.3978, 0.5205], ["O", 0.3413, 0.1111, 0.5941], ["O", 0.4767, 0.1293, 0.245], ["O", 0.4985, 0.4762, 0.7168], ["O", 0.5045, 0.6305, 0.4981], ["O", 0.3005, 0.5909, 0.6306], ["Sc", 0.3727, 0.0674, 0.7666], ["O", 0.3162, 0.4928, 0.8667], ["O", 0.9566, 0.6301, 0.7788], ["O", 0.9029, 0.3866, 0.6071], ["O", 0.1152, 0.5577, 0.253], ["O", 0.5691, 0.7606, 0.3253], ["Sc", 0.0721, 0.9152, 0.3428], ["Si", 0.5779, 0.9729, 0.617], ["Si", 0.9043, 0.3537, 0.4674], ["Si", 0.0864, 0.0459, 0.8076], ["O", 0.8203, 0.3154, 0.0321], ["O", 0.0243, 0.0442, 0.9378], ["Sc", 0.3735, 0.6242, 0.7781], ["Si", 0.7599, 0.8042, 0.0244], ["O", 0.6623, 0.3047, 0.7077], ["Sc", 0.6309, 0.6865, 0.6145], ["O", 0.0972, 0.2307, 0.3085], ["Sc", 0.8779, 0.5544, 0.6509], ["O", 0.5342, 0.3781, 0.9545], ["O", 0.1126, 0.4448, 0.7031], ["O", 0.4734, 0.9486, 0.7017], ["Sc", 0.3987, 0.1314, 0.0746], ["Si", 0.1369, 0.8058, 0.8654], ["O", 0.3402, 0.9492, 0.348], ["Sc", 0.1554, 0.5358, 0.5594], ["O", 0.3722, 0.8528, 0.1392], ["O", 0.6524, 0.9828, 0.2407], ["O", 0.0184, 0.7818, 0.9385], ["O", 0.7637, 0.7431, 0.156], ["O", 0.9679, 0.3254, 0.8586], ["O", 0.8139, 0.6998, 0.9437], ["O", 0.3363, 0.3351, 0.6495], ["Si", 0.0804, 0.1799, 0.4406], ["O", 0.9181, 0.4576, 0.1958], ["O", 0.7033, 0.1985, 0.2011], ["O", 0.9571, 0.8408, 0.2157], ["Si", 0.3429, 0.8755, 0.0019], ["Si", 0.2953, 0.2381, 0.5577], ["Sc", 0.9008, 0.1843, 0.9216], ["O", 0.3436, 0.2495, 0.4266], ["O", 0.0009, 0.8255, 0.4674], ["O", 0.0059, 0.5619, 0.9819], ["Si", 0.4829, 0.6641, 0.3584], ["O", 0.6325, 0.8227, 0.9703], ["O", 0.9909, 0.1263, 0.74], ["O", 0.1083, 0.9076, 0.7724], ["Si", 0.8556, 0.7634, 0.2586]]}, "run_times": ["r²SCAN and HSE06 on the channel in our DFT code, 2 runs (3 to 12 atoms): 8 to 30 s each on 16 vCPUs (AMD EPYC, Intel Xeon).", "melt, quench and vibrations of the glass with PET-MAD, 6 runs (110 atoms): 1,724 to 2,504 s each on 4 vCPUs (AMD EPYC).", "r²SCAN relaxation of the glass in our DFT code, 6 runs (110 atoms): 144 to 370 s each on 16 vCPUs (AMD EPYC, Intel Xeon).", "levels of the glass in our DFT code, once with HSE06 and twice with dielectric-dependent PBE0, 6 runs (110 atoms): 204 to 1,012 s each on 16 vCPUs (AMD EPYC).", "melt and quench of the film with PET-MAD, 16 runs (133 atoms): 1,835 to 2,863 s each on 4 vCPUs (AMD EPYC).", "relaxation of the sheet on the film with PET-MAD and D3, 16 runs (169 atoms): 465 to 629 s each on 4 vCPUs (AMD EPYC).", "r²SCAN+rVV10 relaxation of the stack in our DFT code, 16 runs (169 atoms): 57 to 307 s each on 16 vCPUs (AMD EPYC, Intel Xeon)."]}